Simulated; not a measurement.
{"property": "migration barrier of a dopant or an impurity", "host": "GaSb", "host_structure": "zinc-blende", "guest": "Zr", "defect": "interstitial Zr", "charge": 1, "unpaired_electrons": 3, "choice_of_charge": "A rough first look in r²SCAN tried the charges +2, +1 and 0, and set aside 0, for which it had no lowest form that held its carriers. This one was taken as the lowest of the rest over part of the gap. It needn't be the stable one at a given Fermi level.", "definition": "The highest point of the lowest path that was found on which the guest can travel without end in at least one direction, counted from the defect's lowest form (a form is a relaxed local minimum), at a fixed charge and spin. As for diffusion in equilibrium, the path needn't pass through that form, though a guest that starts there has to get out of it first. The guest may take a host atom's site while that atom stays beside it (within 3.3 Å for the lowest form, unless the path has a lower one, and about 4.7 Å on the way, or 0.3 Å more in the larger cell). It leaves out the energy to form the defect, and any trapping at others.", "method": "Plane-wave PAW DFT in our DFT code, on the host's r²SCAN lattice, with the supercell fixed and all atoms free. Forms were relaxed from many starts and joined by climbing-image elastic bands, in r²SCAN at 420 eV, in 64 sites with 2×2×2 k-points. The search then went on from its low forms and hops in 128 sites with one mean-value k-point. In all it took 135 relaxations and 64 bands in r²SCAN. r²SCAN's barrier is from single points on the deciding structures, at 520 eV with 2×2×2 k-points. HSE06's adds to each of those the change from r²SCAN to HSE06 in the 64-site cell, where both relaxed the forms and the bands. HSE06 had no search of its own. The number of unpaired electrons was held, and a path on which it changes could be lower. A charged cell has a uniform background, and no correction, which would nearly cancel in a barrier. There is no zero-point, thermal, spin–orbit or added dispersion term.", "known_errors": "Against measured barriers of interstitials, r²SCAN missed 13 in covalent semiconductors, mostly silicon, by 0.11 eV on average (at worst 0.75 too low); 5 of H, Li and He in TiO₂, SnO₂ and In₂O₃ by 0.42 eV on average (at worst 1.15 too low); and 10 loosely measured ones, most in nitrides, by 0.43 eV on average (at worst 1.15 too low). HSE06 did about as well. None was of a halogen or in HfO₂, ZrO₂ or Al₂O₃, and a measured barrier can include trapping or be along a harder direction. The search can miss a lower form or path. A second one, with other random starts and twice the effort, moved 3 of 97 barriers by over 0.1 eV. VASP, on the same structures, came within 0.02 eV of 18 r²SCAN barriers of closed-shell defects in hosts with a gap, on average, and 0.11 at worst.", "doubts": ["Some of these results are doubtful; see the notes after them."], "migration_barrier_eV": {"r2SCAN": 1.91, "HSE06": 2.02}, "r2SCAN_barrier_is_for_travel": "in all three dimensions", "directions": {"about": "These are r²SCAN's as relaxed, and those by extent count from form A. Directions and planes are in the conventional cell, and stand for their equivalents, which together may span more dimensions than one path does. All but the lowest had a lighter search, and so are upper bounds.", "r2SCAN_barriers_by_extent_of_travel_eV": {"in all three dimensions": 1.88}}, "path": {"about": "Structures and energies here are r²SCAN's as relaxed, before the final single points, and energies count from form A. A letter stands for all of a form's copies by symmetry, and a hop may be taken either way. Up to five of the lowest forms are listed, with those on the path. Other atoms than those named may lie well off their sites.", "forms": {"A": {"r2SCAN_energy_eV": 0.0, "is": "Zr between the sites. Nearest to the guest are 4 Ga at 2.77 to 2.79 Å and 6 Sb at 3.13 to 3.15 Å."}, "B": {"r2SCAN_energy_eV": 1.26, "is": "Zr between the sites. Nearest to the guest are 3 Ga at 2.82 to 2.85 Å, 4 Sb at 2.84 to 2.98 Å and 3 Ga at 3.42 to 3.44 Å."}, "C": {"r2SCAN_energy_eV": 1.28, "is": "Zr between the sites. Nearest to the guest are 4 Sb at 2.81 to 2.83 Å and 6 Ga at 3.10 to 3.16 Å."}, "D": {"r2SCAN_energy_eV": 1.58, "is": "Zr on a site of Ga, with a displaced Ga atom 2.7 Å from it. Nearest to the guest are 1 Ga at 2.68 Å and 4 Sb at 2.82 to 2.83 Å."}, "E": {"r2SCAN_energy_eV": 2.01, "is": "Zr on a site of Ga, with a displaced Ga atom 2.8 Å from it. Nearest to the guest are 1 Ga at 2.81 Å and 4 Sb at 2.81 to 2.85 Å."}}, "hops": [{"hop": 1, "between": ["A", "B"], "largest_moves": "Zr by 2.8 Å", "r2SCAN_energies_along_it_eV": [0.0, 0.16, 1.4, 1.88, 1.48, 1.27, 1.29, 1.24], "is_the_highest": true, "its_moments_or_occupations_change_on_the_way": true}], "a_sequence_of_hops_that_repeats": [1, 1], "at_the_highest_saddle": "Nearest to the guest are 3 Ga at 2.71 to 2.77 Å and 3 Sb at 2.81 to 2.82 Å."}, "other_spins_with_energies_over_this_lowest_form": [{"unpaired_electrons": 1, "lowest_form_eV": {"r2SCAN": 0.22}, "top_of_its_path_eV": {"r2SCAN": 1.47}}], "r2SCAN_as_relaxed_by_sites_in_the_supercell_eV": {"64": 1.91, "128": 1.88, "64, for the larger cell's form and saddle": 1.91}, "structures": {"about": "The cells are the host's r²SCAN ones. The atoms are those within 4.5 Å of the guest, in Å from it, as r²SCAN relaxed them. The saddle needn't lie beside the lowest form.", "space_group": "F-43m (216)", "conventional_cell_ang": [[6.132, 0.0, 0.0], [0.0, 6.132, 0.0], [0.0, 0.0, 6.132]], "supercell_ang": [[0.0, 12.265, 12.265], [12.265, 0.0, 12.265], [12.265, 12.265, 0.0]], "lowest_form": ["Zr 0.00 0.00 0.00", "Ga 1.60 -1.60 1.60", "Ga 1.60 1.60 -1.60", "Ga -1.61 1.61 1.60", "Ga -1.61 -1.60 -1.61", "Sb 0.00 0.00 3.13", "Sb 0.00 -3.14 -0.01", "Sb 3.14 0.00 -0.01", "Sb 0.00 3.14 0.00", "Sb 0.00 0.00 -3.14", "Sb -3.15 0.00 -0.01"], "highest_saddle": ["Zr 0.00 0.00 0.00", "Ga -2.47 -0.79 -0.79", "Ga 0.82 -0.81 2.52", "Ga 0.82 2.52 -0.81", "Sb 2.54 0.85 0.85", "Sb -0.79 0.93 -2.54", "Sb -0.79 -2.55 0.93", "Sb 2.23 -2.19 -2.19", "Ga -2.28 2.30 2.30", "Ga 0.78 -0.73 -3.88", "Ga 0.78 -3.88 -0.73", "Sb -3.87 0.80 0.80", "Sb -0.77 3.90 0.80", "Sb -0.77 0.80 3.90", "Ga 3.92 -0.74 -0.74"]}, "notes_on_the_results": {"doubts": ["If the spin changes on the way, to 1 unpaired electrons, the barrier in r²SCAN could be as low as 1.47 eV. The crossing between the spins wasn't calculated."]}, "warnings_in_any_run_including_those_set_aside": {"cutoff_below_recommended": "The cutoff of 420 eV is below the recommended 500 eV.", "changed_orbitals": "An atom's p, d or f electrons moved to other orbitals or atoms between two SCF runs.", "neb_electronic_states": "The barrier may be based on energies from two different electronic states.", "neb_end_point": "The first end point has a residual force of 0.0746 eV/Å, so the barrier from this end point is underestimated.", "lost_moment": "An atom or the cell lost its initial magnetic moment.", "gap_may_close": "At image 5: The band gap may be spurious or overestimated because this calculation uses exact exchange with too few k-points."}, "run_times": ["a first look at one charge, with several r²SCAN relaxations side by side, in our DFT code (65 atoms): 3,597 s on 16 vCPUs (AMD EPYC).", "a stretch of the search, which is many r²SCAN relaxations and elastic bands, in our DFT code, 13 runs (65 to 129 atoms): 2,380 to 8,321 s each on 32 vCPUs (AMD EPYC).", "r²SCAN single point, in our DFT code, 6 runs (65 atoms): 74 to 289 s each on 16 vCPUs (AMD EPYC).", "r²SCAN single point, at the higher cutoff and on the finer mesh, in our DFT code, 4 runs (129 atoms): 430 to 997 s each on 16 vCPUs (AMD EPYC).", "relaxations in r²SCAN and then in HSE06, in our DFT code, 2 runs (65 atoms): 843 to 1,119 s each on 16 vCPUs (AMD EPYC).", "elastic bands in r²SCAN and then in HSE06, with their ends' relaxations, in our DFT code, 4 runs (65 atoms): 2,366 to 3,966 s each on 32 vCPUs (AMD EPYC, Intel Xeon).", "HSE06 single point, in our DFT code (65 atoms): 867 s on 16 vCPUs (AMD EPYC).", "relaxations in r²SCAN and then in HSE06, in our DFT code (65 atoms): 727 s on 32 vCPUs (AMD EPYC)."]}